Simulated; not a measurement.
{"material": "amorphous Al₅₉Y₂₈Hf₁₃ oxide", "family": "amorphous high-κ oxides", "design": {"base": "Al", "second": "Hf", "second_percent": 13, "third": "Y", "third_percent": 28, "fourth": null, "fourth_percent": 0, "nitrogen": 0}, "nominal_atomic_percent": {"Al": 23.0, "Hf": 5.07, "O": 61.01, "Y": 10.92}, "method": "One cell of this glass, which learned potentials quenched from the melt and DFT then relaxed. One cell's values scatter about the glass's. Springs kept the hot anions from pairing. So fast a quench leaves more disorder than a real glass has, and the composition may really crystallise or unmix. VASP then calculated the cells in r²SCAN+rVV10 at one k-point, without spin. A cell counts as relaxed if no force is over 0.15 eV/Å. A learned potential proposes how the ions follow a strain or a field, and directions in which it slides are pinned. That can leave one cell's modulus a fifth too high. The moduli are Voigt's averages, an upper bound. Neighbours are counted within 1.32 times the cation's usual distance to its three nearest anions, and their means are over the cations. The mean bond length averages each kind of bond's median. The formation energy is from the elements' crystals and molecules, whose runs had their own cutoff and k-meshes, with no correction. The electrons' responses are plain r²SCAN's. The spectrum is of independent electrons on a finer mesh, with the empty bands raised by HSE06's shift. Tauc's line is fitted where α is 30,000 to 200,000 per cm, and no gap is given where it ends well below the cells' lowest transitions. The index is at 633 nm, from ε∞ in a finite field, with that spectrum's dispersion.", "check_against_measurements": {"summary": "Against measurements on dense films and bulk glasses of oxides and oxynitrides, this method's mean error, and its root-mean-square error in a change, were: density 1% low and 5% (45 cases); Young's modulus 18% low and 21% (29 cases); index 1% high and 3% (34 cases); dielectric constant κ 3% low and 37% (76 cases); Tauc gap 13% low and 23% (31 cases, and 1 with no value). Over amorphous materials of all sorts, they were 1% high and 2% for 50 bond lengths, and 1% high and 13% for 53 coordination numbers. No formation energy or thermal conductivity was compared.", "properties": {"density": {"bar": "met", "least_change_taken_as_resolved": "12%"}, "Young's modulus": {"bar": "missed, with an error in a change of 21% (23% among films), against a bar of 11% and 64% for predicting no change", "least_change_taken_as_resolved": "26%"}, "refractive index": {"bar": "missed, with an error in a change of 4.1% among films, against a bar of 3.5% and 19% for predicting no change", "least_change_taken_as_resolved": "7%"}, "dielectric constant κ": {"bar": "missed, with an error in a change of 37% (45% among films), against a bar of 15% and 90% for predicting no change", "least_change_taken_as_resolved": "57%"}, "Tauc gap": {"bar": "missed, with an error in a change of 23%, against a bar of 9% and 39% for predicting no change", "least_change_taken_as_resolved": "26%"}, "mean bond length": {"bar": "missed, with an error in a change of 2.7% among films, against a bar of 2% and 22% for predicting no change", "least_change_taken_as_resolved": "4%"}, "mean coordination number": {"bar": "missed, with an error in a change of 13% (15% among films), against a bar of 10% and 69% for predicting no change", "least_change_taken_as_resolved": "17%"}}}, "atoms_in_the_cell": {"Al": 23, "Hf": 5, "O": 61, "Y": 11}, "density_g_per_cm3": 4.604, "youngs_modulus_gpa": 123.562, "mean_coordination": 4.923, "mean_bond_length_angstrom": 1.997, "formation_energy_ev_per_atom": -3.473, "static_dielectric_constant": 12.051, "refractive_index": 1.81, "tauc_gap_ev": 5.783, "bulk_modulus_gpa": 97.527, "shear_modulus_gpa": 47.935, "electronic_dielectric_constant": 3.209, "hse06_gap_between_levels_at_gamma_ev": 5.464, "failures": [], "structure_from_the_learned_potential": {"cubic_cell_side_angstrom": 10.773, "positions_angstrom": {"Al": [[10.141, 2.264, 8.784], [10.249, 2.755, 0.927], [9.818, 6.49, 9.498], [3.421, 4.423, 4.666], [1.376, 8.957, 6.033], [10.68, 8.262, 3.288], [7.095, 7.397, 8.831], [8.867, 7.392, 1.79], [6.423, 3.935, 5.437], [3.601, 7.456, 5.173], [1.697, 4.086, 9.8], [2.72, 1.482, 3.001], [6.698, 9.98, 10.413], [5.885, 8.57, 6.116], [8.044, 1.379, 4.698], [7.837, 6.26, 6.068], [5.505, 5.155, 9.914], [1.923, 3.796, 1.848], [2.903, 8.988, 2.808], [8.031, 4.349, 8.388], [5.774, 1.867, 3.144], [4.725, 7.758, 0.392], [7.05, 3.273, 0.793]], "Hf": [[9.915, 9.545, 9.175], [9.165, 9.22, 6.064], [1.361, 0.141, 0.538], [6.413, 9.09, 3.139], [3.434, 3.849, 7.465]], "O": [[5.268, 8.088, 4.469], [0.079, 9.076, 4.801], [0.02, 0.681, 9.39], [3.751, 6.034, 4.094], [4.375, 5.357, 8.603], [0.641, 7.111, 9.121], [2.066, 4.952, 0.523], [0.427, 2.344, 7.394], [1.889, 7.227, 6.182], [2.176, 4.248, 5.9], [8.746, 7.82, 9.142], [9.04, 2.317, 3.626], [2.408, 10.551, 2.206], [7.447, 4.647, 1.785], [5.811, 3.512, 3.755], [7.106, 5.683, 9.314], [2.89, 3.508, 3.27], [3.2, 7.795, 10.329], [5.891, 0.478, 9.525], [4.441, 8.463, 2.024], [10.157, 4.279, 5.242], [6.535, 10.065, 1.37], [5.701, 10.293, 6.433], [7.25, 5.499, 4.566], [6.966, 2.239, 5.793], [1.873, 1.259, 4.52], [3.705, 1.867, 7.096], [7.351, 4.706, 6.84], [9.389, 7.053, 6.159], [0.161, 3.231, 10.114], [2.872, 0.257, 10.044], [6.043, 8.336, 9.961], [8.435, 10.26, 10.42], [1.467, 8.011, 2.483], [4.731, 4.227, 5.932], [2.436, 10.049, 6.916], [2.877, 9.018, 4.573], [7.547, 8.934, 4.873], [4.343, 0.998, 3.534], [10.655, 1.127, 1.434], [7.155, 7.473, 2.222], [0.054, 9.259, 7.35], [9.249, 0.502, 5.583], [4.361, 7.778, 6.753], [8.432, 2.613, 8.501], [1.836, 4.999, 8.311], [2.939, 2.921, 9.339], [0.461, 9.246, 0.001], [8.568, 2.443, 0.634], [9.612, 5.109, 8.461], [5.976, 3.494, 10.136], [5.12, 6.045, 0.615], [2.441, 2.144, 1.286], [0.175, 3.83, 2.118], [9.829, 6.711, 3.136], [5.916, 2.085, 1.443], [9.409, 9.069, 2.274], [8.363, 10.036, 7.774], [6.933, 7.483, 7.074], [7.005, 0.546, 3.532], [9.756, 6.588, 0.484]], "Y": [[2.929, 7.105, 8.281], [0.325, 5.562, 6.657], [3.815, 0.282, 5.584], [1.996, 0.912, 8.184], [5.81, 5.717, 2.808], [8.593, 0.368, 1.7], [6.972, 0.903, 7.652], [0.088, 2.206, 5.222], [1.295, 7.154, 0.474], [9.161, 4.592, 3.364], [4.419, 1.762, 10.573]]}}, "structure_relaxed_by_dft": {"cubic_cell_side_angstrom": 10.774, "positions_angstrom": {"Al": [[10.148, 2.266, 8.788], [10.249, 2.766, 0.927], [9.816, 6.488, 9.501], [3.428, 4.419, 4.671], [1.387, 8.967, 6.017], [10.671, 8.269, 3.284], [7.096, 7.388, 8.833], [8.852, 7.395, 1.788], [6.422, 3.933, 5.432], [3.604, 7.457, 5.176], [1.703, 4.088, 9.804], [2.715, 1.47, 3.004], [6.71, 9.972, 10.409], [5.905, 8.567, 6.104], [8.04, 1.373, 4.699], [7.843, 6.255, 6.066], [5.502, 5.158, 9.912], [1.927, 3.797, 1.857], [2.894, 8.993, 2.811], [8.04, 4.346, 8.383], [5.77, 1.859, 3.141], [4.722, 7.765, 0.398], [7.044, 3.277, 0.789]], "Hf": [[9.933, 9.531, 9.181], [9.17, 9.218, 6.071], [1.349, 0.155, 0.532], [6.409, 9.109, 3.143], [3.427, 3.859, 7.468]], "O": [[5.258, 8.102, 4.463], [0.078, 9.08, 4.8], [0.02, 0.681, 9.399], [3.751, 6.034, 4.096], [4.376, 5.366, 8.601], [0.627, 7.14, 9.123], [2.07, 4.949, 0.527], [0.43, 2.346, 7.391], [1.895, 7.233, 6.178], [2.179, 4.25, 5.901], [8.747, 7.817, 9.139], [9.024, 2.321, 3.622], [2.389, 10.552, 2.208], [7.435, 4.654, 1.781], [5.801, 3.506, 3.754], [7.109, 5.673, 9.31], [2.893, 3.498, 3.278], [3.196, 7.798, 10.339], [5.903, 0.471, 9.525], [4.436, 8.479, 2.024], [10.161, 4.289, 5.233], [6.527, 10.061, 1.36], [5.723, 10.292, 6.432], [7.247, 5.494, 4.567], [6.965, 2.237, 5.792], [1.874, 1.256, 4.532], [3.728, 1.868, 7.104], [7.36, 4.696, 6.834], [9.395, 7.051, 6.164], [0.17, 3.227, 10.117], [2.87, 0.257, 10.04], [6.05, 8.328, 9.965], [8.447, 10.253, 10.425], [1.461, 8.01, 2.485], [4.734, 4.233, 5.939], [2.459, 10.04, 6.916], [2.865, 9.018, 4.575], [7.541, 8.926, 4.889], [4.342, 0.975, 3.521], [10.647, 1.138, 1.438], [7.145, 7.477, 2.235], [0.072, 9.281, 7.348], [9.245, 0.495, 5.58], [4.377, 7.779, 6.753], [8.439, 2.611, 8.504], [1.834, 5.012, 8.322], [2.94, 2.923, 9.337], [0.469, 9.247, 0.012], [8.57, 2.461, 0.631], [9.617, 5.108, 8.461], [5.958, 3.494, 10.14], [5.12, 6.052, 0.613], [2.436, 2.145, 1.291], [0.177, 3.832, 2.125], [9.821, 6.718, 3.133], [5.932, 2.07, 1.44], [9.391, 9.075, 2.279], [8.374, 10.032, 7.78], [6.94, 7.473, 7.075], [7.0, 0.534, 3.537], [9.747, 6.588, 0.484]], "Y": [[2.928, 7.13, 8.28], [0.333, 5.563, 6.656], [3.836, 0.278, 5.591], [2.001, 0.906, 8.175], [5.804, 5.729, 2.813], [8.584, 0.384, 1.696], [6.981, 0.9, 7.654], [0.081, 2.215, 5.216], [1.29, 7.154, 0.477], [9.152, 4.594, 3.358], [4.425, 1.743, 10.57]]}}, "run_times": ["melt and quench on the learned potential PET-MAD-S 1.6 (with VASP's single points, to correct its pressure), 6 runs (100 atoms): 3,702 to 6,411 s each on 4 vCPUs (AMD EPYC, Intel Xeon).", "r²SCAN+rVV10 relaxation in VASP, 6 runs (100 atoms): 254 to 490 s each on 16 vCPUs (AMD EPYC, Intel Xeon).", "r²SCAN response to a field in VASP, 4 runs (100 atoms): 746 to 1,365 s each on 16 vCPUs (AMD EPYC, Intel Xeon).", "r²SCAN+rVV10 force constants in VASP, 4 runs (100 atoms): 545 to 1,267 s each on 16 vCPUs (AMD EPYC).", "r²SCAN+rVV10 elastic constants in VASP, 6 runs (100 atoms): 664 to 1,233 s each on 16 vCPUs (AMD EPYC, Intel Xeon).", "HSE06 levels in VASP, 4 runs (100 atoms): 132 to 318 s each on 16 vCPUs (AMD EPYC, Intel Xeon).", "r²SCAN optical spectrum in VASP, 4 runs (100 atoms): 378 to 874 s each on 16 vCPUs (AMD EPYC, Intel Xeon)."]}